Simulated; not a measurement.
{"formula": "La2NiIr3Ga4", "space_group": "P-4m2", "property": "electric field gradients and quadrupole couplings", "method": {"name": "r²SCAN", "program": "our DFT code", "known_error": "These runs use's own PAW data, which differ from the ground state's."}, "notes": ["The gradients are for atoms at rest. Vzz is the tensor's principal value of largest size. A coupling is the size of eQVzz/h, for the isotope's tabulated quadrupole moment Q (Stone, IAEA, INDC(NDS)-0833, 2021). A site's number counts its element's sites in the structure's order.", "Spin–orbit coupling is left out, which can move the gradients at and beside Ir. In our tests it moved some heavy elements' by next to nothing, and Bi's in Bi₂Se₃ by over half."], "caution": "Some of these results are doubtful; see the notes after them.", "structure": {"cell": {"a": 4.233, "c": 10.381}, "sites": [["La", "2g", 0, 0.5, 0.2457], ["Ni", "1a", 0, 0, 0], ["Ir", "1b", 0.5, 0.5, 0], ["Ir", "2g", 0, 0.5, 0.6347], ["Ga", "1c", 0.5, 0.5, 0.5], ["Ga", "1d", 0, 0, 0.5], ["Ga", "2g", 0, 0.5, 0.8791]], "relaxed_in": "r²SCAN", "starting_structure": "a calculated one from the Alexandria database"}, "values": {"sites": {"La": {"Vzz_1e21_V_per_m2": 4.4, "asymmetry": 0.46, "isotope": "139La", "quadrupole_coupling_size_MHz": 21.9, "highest_NQR_line_MHz": 4.59}, "Ni": {"Vzz_1e21_V_per_m2": 0.02}, "Ir1": {"Vzz_1e21_V_per_m2": 12.4, "asymmetry": 0.0, "Vzz_axis": "along c", "isotope": "191Ir", "quadrupole_coupling_size_MHz": 245, "highest_NQR_line_MHz": 123}, "Ir2": {"Vzz_1e21_V_per_m2": -14.7, "asymmetry": 0.03, "Vzz_axis": "along c (towards a neighbouring Ga)", "isotope": "191Ir", "quadrupole_coupling_size_MHz": 290, "highest_NQR_line_MHz": 145}, "Ga1": {"Vzz_1e21_V_per_m2": -2.47, "asymmetry": 0.0, "isotope": "69Ga", "quadrupole_coupling_size_MHz": 10.2, "highest_NQR_line_MHz": 5.1}, "Ga2": {"Vzz_1e21_V_per_m2": -2.32, "asymmetry": 0.0, "isotope": "69Ga", "quadrupole_coupling_size_MHz": 9.6, "highest_NQR_line_MHz": 4.8}, "Ga3": {"Vzz_1e21_V_per_m2": 4.77, "asymmetry": 0.53, "isotope": "69Ga", "quadrupole_coupling_size_MHz": 19.7, "highest_NQR_line_MHz": 10.3}}}, "ground_state": {"method": "r²SCAN", "program": "our DFT code", "energy_above_hull_meV_per_atom": 18, "magnetic_order": "none"}, "notes_on_the_results": {"notes": ["By Löwdin's projections in our DFT code, Ir1's d orbitals hold 8.11 electrons, and dxy + dx²−y² − (dxz + dyz)/2 − dz² is −0.14, with z along the axis of Vzz; Ir2's d orbitals hold 8.17 electrons, and dxy + dx²−y² − (dxz + dyz)/2 − dz² is +0.02, with z along the axis of Vzz. These counts move charge from anions to cations, so they compare only between sites with like neighbours, and to about 0.03 electron. A positive imbalance makes Vzz more positive, but uneven p orbitals, which aren't counted, often outweigh it.", "The gradient at Ir1 and Ir2 is less sure than the known error says.", "The gradient at Ni is less sure than the known error says. In our repeats of gradients over 0.3 × 10²¹ V/m² that passed our other checks, our DFT code's and VASP's sizes differed by over a quarter at 17 of 48 sites of Ni, against 4% of the sites of most other elements.", "At La, Ni, Ga1, Ga2 and Ga3, a coarser mesh of k-points may change the gradient by up to a quarter, or by 0.04 × 10²¹ V/m² where it is small.", "At Ni the asymmetry comes out as 0.00, and 61Ni's coupling and highest NQR line as 0.092 and 0.046 MHz. Only Vzz is given as a value, and it shows only that the gradient is near zero, since in a metal so small a one may be mostly the k-mesh's noise."]}, "run_times": {"this_property": ["Our DFT code, r²SCAN single point with electric field gradients (10 atoms, 2,250 k-points): 2.5 min on 4 vCPUs (Intel Xeon).", "Our DFT code, r²SCAN single point with electric field gradients on a coarser k-mesh as a check (10 atoms, 968 k-points): 52 s on 4 vCPUs (Intel Xeon).", "Our DFT code, r²SCAN single point (10 atoms, 486 k-points): 52 s on 4 vCPUs (AMD EPYC).", "Together these used 17 vCPU-minutes."]}}